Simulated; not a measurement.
{"formula": "POF", "space_group": "P2_1", "property": "electronic permittivity and Born charges", "method": {"name": "HSE06 perturbation theory, with the ions held, on the structure from r²SCAN+rVV10", "program": "dft", "known_error": "In our tests of HSE06 on 19 crystals without moments, the electronic permittivity was typically 2% from the measured one, and at worst 35% too low."}, "notes": ["The indices and the reflectance, at normal incidence, hold well below the gap and above the vibrations, and the polarisability is by Clausius and Mossotti's relation. A single permittivity is a mean over directions, and the single index and the reflectance follow from the mean electronic permittivity. The principal indices are listed lowest first, and the birefringence is their spread.", "Tensors have x along a and y in the plane of a and b, and a Born tensor is that of the atom at its site's listed position, with a row for each direction of the field.", "The structure's stability wasn't tested in HSE06.", "The remaining notes are on the crystal's structure and ground state.", "The gap in r²SCAN+rVV10 is typically 20 to 30% too narrow, by our tests."], "caution": "The crystal's structure or ground state is in some doubt; see the notes after the results.", "values": {"electronic_permittivity": 2.6, "refractive_index": 1.61, "principal_refractive_indices": [1.49, 1.628, 1.71], "birefringence": 0.22, "reflectance_below_the_gap": 0.055, "electronic_polarisability_Å3_per_formula_unit": 3.78, "electronic_permittivity_tensor": [[2.22, 0, -0.02], [0, 2.92, 0], [-0.02, 0, 2.65]], "born_charges_e": [{"site": "P", "mean": 2.68, "tensor": [[2.09, 0, 0.05], [-0.69, 3.29, 0.08], [0.04, -0.04, 2.66]]}, {"site": "O", "mean": -1.8, "tensor": [[-0.76, -0.14, 0.1], [0.39, -2.6, -1.96], [0.5, -0.98, -2.03]]}, {"site": "F", "mean": -0.88, "tensor": [[-1.34, -0.43, -0.15], [-0.38, -0.69, -0.03], [-0.53, -0.25, -0.62]]}]}, "structure": {"cell": {"a": 4.545, "b": 4.298, "c": 4.873, "beta": 106.96}, "sites": [["P", "2a", 0.0522, 0, 0.2215], ["O", "2a", 0.1312, 0.7855, 0.9685], ["F", "2a", 0.3848, 0.1521, 0.323]], "relaxed_in": "r²SCAN+rVV10", "starting_structure": "a calculated one from the Alexandria database"}, "ground_state": {"method": "r²SCAN+rVV10", "program": "dft", "energy_above_hull_meV_per_atom": 127, "magnetic_order": "none"}, "notes_on_the_results": {"notes": ["The remaining notes are on the crystal's structure and ground state.", "The crystal's relaxation moved far from the starting structure.", "The crystal's relaxation began in space group P1 with 6 atoms in the primitive cell, and ended within 0.03 Å of the higher symmetry of space group P2_1."]}, "run_times": {"this_property": ["HSE06 single point (6 atoms, 24 k-points): 3 s on 16 vCPUs (AMD EPYC).", "HSE06 DFPT permittivity and Born charges with their ground state (6 atoms, 24 k-points, further k-points of its own for the field's response): 18 s on 16 vCPUs (Intel Xeon).", "Together these used 5.6 vCPU-minutes."]}}